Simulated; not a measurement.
{"formula": "KLiTiSe3", "space_group": "C2/c", "property": "lattice thermal conductivity", "of": {"temperature_K": 600}, "method": {"name": "the phonons' Boltzmann equation with three-phonon, four-phonon and isotope scattering, and wave-like tunnelling between branches, on forces from r²SCAN+rVV10", "program": "The DFT code, phono3py 4.13 and FourPhonon 1.3, with our own scripts for the force constants", "known_error": "In our tests near 300 K, some in PBEsol, crystals that were too anharmonic for this method or had imaginary modes came out at 0.3 to 4 times the measured value."}, "notes": ["The crystal is taken as perfectly ordered, and any mixing of its elements on one kind of site, as in a solid solution, would usually lower the conductivity, and greatly if their masses differ widely.", "An element's sites are numbered in the order in which the structure lists them.", "Wavevectors q are in the reciprocal axes of the conventional cell. After ≡ comes the shortest equivalent one."], "caution": "Some of these results are doubtful; see the notes after them.", "values": {"conductivity_W_per_m_K": null}, "structure": {"cell": {"a": 6.908, "b": 13.101, "c": 6.748, "beta": 102.41}, "sites": [["K", "4e", 0, 0.2473, 0.25], ["Li", "4e", 0, 0.9283, 0.25], ["Ti", "4e", 0, 0.5569, 0.25], ["Se", "4e", 0, 0.7351, 0.25], ["Se", "8f", 0.2415, 0.4617, 0.5067]], "relaxed_in": "r²SCAN+rVV10", "starting_structure": "a calculated one, made by putting other elements into a structure from the Materials Project or the Crystallography Open Database and relaxing it with the learned potential PET-OMat"}, "ground_state": {"method": "r²SCAN+rVV10", "program": "dft", "energy_above_hull_meV_per_atom": 17, "magnetic_order": "none"}, "notes_on_the_results": {"notes": ["The conductivity isn't settled, since in displacements as large as thermal motion's at 600 K the cubic forces are 30.7% of the harmonic ones, and we trust force constants of the lattice at rest only up to 30%. The fitted force constants give no imaginary phonon.", "Its phonons' widths are on average 21.3% of their frequencies, counting none as over 100%, where we trust this perturbation theory only up to 8%. Without four-phonon scattering, whose calculated rates are unsure once they are so high, the mean width would be 8.7%. The solution itself came to 0.51 W/(m K), as a mean over directions. That and the figures below may be far off, and count as no values. In our tests, crystals that were too anharmonic mostly came out at 0.4 to 0.9 times their measured conductivities, but CuI at 4 times. The force constants were fitted to the forces in 118 randomly displaced supercells, with Born charges found by perturbation theory with r²SCAN.", "By direction, the solution came to 0.44 W/(m K) along a, 0.44 along b and 0.68 along c, and its principal values are 0.39, 0.44 and 0.69. The lowest lies 12° from the normal to b and c.", "The heat capacity is 1.64 MJ/(m³ K). In displacements as large as classical thermal motion's, the cubic forces are 31% of the harmonic ones. The strongest bonds set that figure, which says little of a loosely held atom. Over all the modes, most of which carry little heat, the phonons' widths are on average 21.3% of their frequencies, and would be 8.7% without four-phonon scattering. Four-phonon collisions make 27% of the scattering of those that carry the heat.", "Half of the heat is carried by phonons below 35 cm⁻¹, and nine tenths below 200, in a spectrum that reaches 397. Half is carried by free paths of over 3.3 nm, in modes that hold 1.2% of the heat capacity. Half is carried by phonons that are faster than 1.7 km/s, and half by those that live longer than 1.9 ps. These medians follow whichever modes still carry the heat, so more scattering can raise them.", "By frequency, in steps of 50 cm⁻¹ from zero, the shares of the heat are 66, 17, 5, 2, 4 and 2%, with 4% above 300. By branch, counted from the lowest at each wavevector, the first 6 carry 23, 24, 18, 4, 4 and 3%, and the other 30 together 24%.", "These are the 8 modes with the largest shares of the heat on this mesh of 810 wavevectors, each with its number of equivalent wavevectors, its frequency, speed and lifetime, and their joint share: branch 2 at q = (0, 1/5, 0), ×2, 10 cm⁻¹, 1.9 km/s, 52 ps, 3.8%; branch 3 at q = (0, 1/5, 0), ×2, 20 cm⁻¹, 3.9 km/s, 9.5 ps, 2.9%; branch 3 at q = (0, 1/5, 1/9), ×4, 29 cm⁻¹, 3.7 km/s, 3.4 ps, 1.8%; branch 1 at q = (1/9, 0, −1/9), ×2, 13 cm⁻¹, 1.9 km/s, 22 ps, 1.7%; branch 3 at q = (0, 0, 1/9), ×2, 25 cm⁻¹, 4.3 km/s, 4.0 ps, 1.7%; branch 3 at q = (1/9, 1/5, 0), ×4, 26 cm⁻¹, 3.3 km/s, 3.8 ps, 1.5%; branch 1 at q = (1/9, 1/5, 0), ×4, 13 cm⁻¹, 1.7 km/s, 13 ps, 1.4%; branch 2 at q = (0, 1/5, 1/9), ×4, 19 cm⁻¹, 2.5 km/s, 5.8 ps, 1.4%. The modes nearest Γ also stand for the longer waves that the mesh misses, so their shares, and those of the lowest frequencies, depend on the mesh. The four-phonon rates are sampled at random, so the lifetime and share of a mode that is scattered mostly that way can be far off.", "It would be 26% higher without four-phonon scattering, the same with one isotope of each element, and the same by relaxation times, which treat every collision as resisting the flow. Tunnelling between modes gives 43% of it, or 0.22 W/(m K), which is left out of the shares of the heat above. Our own correction for the longest sound waves, which phono3py's mesh samples poorly, gives 7% of the conductivity. In grains of 100 nm, whose walls scatter every phonon, it is 0.48 W/(m K), or 94% as much. That includes 0.22 W/(m K) of tunnelling, which was calculated again with the walls' scattering added to the modes' widths. Of the heat in those grains, tunnelling aside, half is carried below 38 cm⁻¹ and nine tenths below 208, and the lowest three branches carry 62%. With tunnelling, the conductivity within such a grain is 0.42 W/(m K) along a, 0.40 along b and 0.65 along c. Tunnelling isn't calculated again for the mean values without four-phonon scattering and with one isotope of each element, but is held at 0.22 W/(m K).", "By the fitted force constants, the lowest optical mode at Γ is 39 cm⁻¹, with 82% of its kinetic energy on Se (54% on Se1 and 29% on Se2) and 14% on K; and the lowest mode of the waves that double the cell, at the zone-boundary point q = (1, 0, 0) ≡ (0, 1, 0), is 34 cm⁻¹, with 83% of its kinetic energy on Se (80% on Se2) and 11% on Ti. Under 40 cm⁻¹ the fit can be off by tens of cm⁻¹, and can hide a weak instability. A mode can be low because its atoms are heavy, so these shares needn't show which atom is held most loosely.", "At 600 K its phonons are strongly damped. Heat then also shifts their frequencies, which is left out, and can change the value by a third or more.", "A separate calculation of its harmonic spectrum, by frozen waves, found no imaginary mode at its own wavevectors.", "The remaining notes are on the crystal's structure and ground state.", "At its size, the gap in r²SCAN+rVV10 is typically 20 to 40% too narrow, by our tests, and can be under half the real one."]}, "run_times": {"this_property": ["Drawing of randomly displaced supercells: 2 s on 4 vCPUs (Intel Xeon).", "r²SCAN+rVV10 single point, 122 runs: from 9 s (36 atoms, 2×2×2 k-mesh) to 54 s (60 atoms, 12 k-points) on 16 vCPUs (Intel Xeon), summing to 49 min.", "r²SCAN DFPT permittivity and Born charges with their ground state (12 atoms, 90 k-points, further k-points of its own for the field's response): 82 s on 16 vCPUs (Intel Xeon).", "phono3py and FourPhonon, phonon Boltzmann transport with three-phonon scattering and randomly sampled four-phonon processes, after a fit of force constants to given forces (12 atoms, 810 three-phonon q-points): 6.2 min on 16 vCPUs (AMD EPYC).", "Together these used 15 vCPU-hours."]}}